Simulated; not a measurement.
{"formula": "WMo2Te6", "space_group": "P-6m2", "property": "orbital make-up of the electronic states", "method": {"name": "r²SCAN+rVV10, with Löwdin's projections of the states", "program": "our DFT code", "known_error": "In our tests on 61 crystals, our DFT code and VASP agreed within 0.05 eV on a centre and 1 point on a share nine times in ten, but another choice of orbitals often changes a share by 10 to 60% of itself, and typically moves a centre by 0.1 eV, or by 0.3 for an early metal's d and 0.7 for a metal's p."}, "notes": ["Our DFT code projects the states on free atoms' orbitals, made orthogonal by Löwdin's method, and our own script averages over energy, so counts and shares are approximate.", "A shell's centre is the mean energy of the middle 80% of its filled states, over all its element's atoms, and its marks are the means around their 10% and 90% points. Its count includes its share of the bonds, so a formally empty shell has one too.", "Energies are from the valence-band top, and states are counted down to −17 eV. A shell may have gaps between its marks, so its centre is a mean and needn't be a level. Weight in a distant band can pull a mark far out, and the centre too.", "The shares of the highest filled and the lowest empty state are means over any states that are degenerate with them. Those within 0.3 eV can differ, since a flatter band nearby can outweigh that state.", "The rest of the states lies in shells that aren't named, such as most elements' outer s, or in no orbital, as between the atoms. Most metals' empty p shells aren't projected on, so their neighbours' counts and shares take in part of that weight.", "These states are calculated without spin–orbit coupling, which would split Te 5p and W 5d.", "The remaining notes are on the crystal's structure and ground state.", "Without spin–orbit coupling, a narrow gap in r²SCAN+rVV10 of a compound of Sb, Te, Hg or Tl can be too wide as well as too narrow.", "With spin–orbit coupling a gap in r²SCAN+rVV10 is usually too narrow, so it needn't be nearer the real one than the gap without."], "structure": {"cell": {"a": 3.539, "c": 22.032}, "sites": [["W", "1a", 0, 0, 0], ["Mo", "2h", "1/3", "2/3", 0.3223], ["Te", "2g", 0, 0, 0.2408], ["Te", "2g", 0, 0, 0.4037], ["Te", "2h", "1/3", "2/3", 0.0817]], "relaxed_in": "r²SCAN+rVV10", "starting_structure": "a calculated one from the Alexandria database"}, "values": {"filled_shells": {"W 5d": {"electrons_per_atom": 5.2, "centre_eV": -2.4, "lower_mark_eV": -6.5, "upper_mark_eV": -0.5}, "Mo 4d": {"electrons_per_atom": 5.4, "centre_eV": -2.32, "lower_mark_eV": -6.1, "upper_mark_eV": -0.6}, "Te 5s": {"electrons_per_atom": 1.8, "centre_eV": -11.35, "lower_mark_eV": -12.5, "upper_mark_eV": -6.9}, "Te 5p": {"electrons_per_atom": 4.1, "centre_eV": -3.12, "lower_mark_eV": -5.3, "upper_mark_eV": -1.0}}, "shares_within_0.3_eV_of_the_valence_band_top_percent": {"Mo 4d": 37, "W 5d": 32, "Te 5p": 26, "Te 5s": 2, "the rest": 3}, "shares_within_0.3_eV_of_the_conduction_band_bottom_percent": {"Mo 4d": 61, "Te 5p": 24, "W 5d": 8, "Te 5s": 2, "the rest": 6}, "shares_of_the_highest_filled_state_percent": {"W 5d": 64, "Mo 4d": 18, "Te 5p": 16, "the rest": 3}, "shares_of_the_lowest_empty_state_percent": {"Mo 4d": 46, "Te 5p": 31, "W 5d": 14, "Te 5s": 3, "the rest": 6}}, "ground_state": {"method": "r²SCAN+rVV10", "program": "our DFT code", "energy_above_hull_meV_per_atom": 22, "magnetic_order": "none"}, "run_times": {"this_property": ["Our DFT code, r²SCAN+rVV10 single point with density of states (9 atoms, 300 k-points, 972-point k-mesh for the density of states): 21 s on 16 vCPUs (AMD EPYC)."]}}